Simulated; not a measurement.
{"material": "amorphous Si oxynitride with 85% N", "nominal_atomic_percent": {"N": 49.64, "O": 8.76, "Si": 41.61}, "how_its_cells_were_made": "The learned potential PET-MAD-S 1.6 cooled 6 melts of about 100 atoms (starting temperature 3700 to 4200 K) at 81 to 92 K/ps, with its pressure corrected to DFT's, to 45% of their starting temperature, and then to 300 K in a few ps. VASP, in r²SCAN+rVV10 without spin, then relaxed each glass's atoms and volume at 0 K. Springs kept the hot anions from pairing. So fast a quench leaves more disorder than a real glass has, and the composition may really crystallise or unmix.", "cell": "Number 2 of 6. One cell's values scatter about the glass's.", "atoms_in_the_cell": {"N": 50, "O": 9, "Si": 42}, "structure": {"method": "A learned potential's quench, last relaxed in r²SCAN+rVV10 by our DFT code.", "cubic_cell_side_angstrom": 10.33, "positions_angstrom": {"N": [[10.3, 1.91, 8.27], [0.74, 3.61, 0.15], [6.28, 0.45, 3.7], [8.65, 4.94, 1.7], [3.26, 6.55, 6.76], [2.3, 2.25, 2.37], [7.75, 0.3, 8.11], [3.36, 4.98, 1.45], [1.69, 6.43, 9.9], [2.75, 9.81, 5.72], [2.85, 1.81, 7.53], [1.42, 8.97, 0.88], [4.52, 6.34, 9.45], [4.87, 3.41, 2.98], [6.08, 4.28, 0.59], [5.62, 6.87, 6.87], [0.74, 5.49, 5.88], [9.79, 5.83, 8.62], [0.93, 8.1, 6.5], [0.32, 9.55, 8.78], [1.0, 6.11, 2.14], [6.94, 5.19, 8.39], [5.14, 1.17, 9.03], [0.75, 0.37, 4.12], [6.77, 10.25, 0.6], [8.33, 3.2, 9.75], [9.81, 0.96, 0.34], [2.52, 4.61, 4.03], [8.93, 3.96, 6.88], [7.24, 4.34, 4.55], [2.4, 7.34, 4.26], [8.55, 1.94, 4.78], [0.84, 2.73, 5.75], [7.32, 6.88, 3.2], [6.87, 2.72, 7.13], [5.22, 0.67, 6.32], [10.09, 0.2, 6.33], [9.44, 7.42, 0.68], [3.1, 9.8, 2.98], [7.83, 2.23, 1.9], [4.98, 6.06, 4.12], [2.12, 1.14, 10.13], [8.04, 7.77, 8.16], [5.0, 8.59, 4.64], [5.56, 8.86, 8.53], [7.21, 6.69, 0.17], [3.21, 1.8, 4.61], [3.31, 7.35, 1.69], [8.33, 6.35, 6.06], [8.36, 10.17, 2.54]], "O": [[3.65, 2.94, 0.07], [0.1, 3.79, 3.53], [4.13, 9.67, 0.43], [4.83, 4.28, 5.7], [1.55, 4.12, 8.1], [9.53, 6.07, 3.84], [7.1, 9.2, 6.05], [2.97, 8.47, 8.47], [5.75, 8.44, 2.18]], "Si": [[7.86, 3.21, 5.75], [1.01, 9.64, 5.59], [3.33, 8.81, 4.4], [1.42, 8.46, 8.08], [5.56, 4.42, 4.21], [5.45, 9.97, 9.85], [7.79, 1.28, 3.39], [0.87, 5.02, 9.31], [9.89, 2.48, 9.82], [5.73, 7.47, 3.52], [1.07, 4.17, 4.84], [2.6, 6.1, 2.88], [8.67, 6.97, 9.52], [9.65, 5.51, 6.84], [0.8, 7.31, 0.92], [10.16, 1.44, 5.14], [8.05, 5.92, 4.44], [2.26, 0.87, 3.45], [5.93, 9.94, 5.16], [8.09, 6.61, 1.61], [7.7, 3.68, 1.0], [1.86, 6.8, 5.82], [7.18, 6.5, 7.29], [4.62, 3.9, 1.33], [7.79, 3.74, 8.18], [1.29, 2.64, 7.41], [6.66, 9.77, 2.28], [3.54, 1.02, 6.09], [3.07, 9.01, 1.48], [4.38, 7.48, 8.03], [3.31, 6.29, 0.33], [3.5, 1.62, 9.14], [9.54, 0.38, 7.91], [3.26, 3.13, 3.57], [6.22, 1.26, 7.64], [0.85, 10.28, 10.27], [7.09, 9.07, 7.71], [4.58, 5.94, 5.88], [10.06, 5.1, 2.65], [2.07, 2.62, 0.74], [8.28, 0.72, 1.07], [6.07, 5.65, 9.81]]}}, "density": {"method": "The volume that VASP's r²SCAN+rVV10 gave after the learned potential's quench.", "known_error": "It was 4% from the measured density (root mean square) in 45 oxide glasses and dense films.", "g_per_cm3": 3.05}, "thermal_conductivity": {"method": "Calculated by the harmonic theory of Allen and Feldman, in r²SCAN+rVV10 without spin, by our plane-wave PAW DFT code. That relaxed the cell's atoms again at its volume, to 0.003 eV/Å, and found its force constants by perturbation theory, at 500 eV and Γ. They were interpolated to 4×4×4 wavevectors, with the long-ranged forces of the Born charges. A mode's diffusivity sums its couplings to the others by the heat flux, and we gave that sum's delta function a Gaussian's standard deviation of 1.9 meV, which is four spacings of the lower half of the modes. The modes have Bose–Einstein statistics, and the structure is frozen at every temperature. Anharmonicity, the long free paths of sound waves, any electrons' heat and a film's interfaces are left out.", "known_error": "It usually reads low, and it failed its check on films. For about 55 bulk oxide glasses at room temperature, it gave a median 0.8 of the measured value, and 0.65 to 1.1 for eight in ten. About a quarter of those were measured as diffusivities, which we multiplied by our own heat capacities. For 19 oxide and nitride films the median was 0.8 too, but that range was 0.5 to 1.6, and it predicted the changes between one laboratory's films no better than assuming none. In–Zn and In–Ga–Zn oxides read 0.45 to 0.75, and no oxide of Hf or Zr could be checked. Other temperatures are nearly unchecked, and the cold values can be much lower still, as Si₃N₄'s was at 100 K.", "cautions": ["Some of these results are doubtful; see the notes after them."], "at_300_k_w_per_m_k": 1.37, "along_x_y_and_z_at_300_k_w_per_m_k": [1.41, 1.21, 1.48], "by_temperature_w_per_m_k": {"100 K": 0.473, "150 K": 0.785, "200 K": 1.03, "250 K": 1.22, "300 K": 1.37, "400 K": 1.56, "500 K": 1.68, "600 K": 1.75}, "notes_on_the_results": {"cautions": ["In this cell, halving or doubling the Gaussian changes the value at 100 K by 17%."]}}, "dielectric_response": {"method": "Perturbation theory in r²SCAN+rVV10 by our DFT code, on a shifted 2×2×2 mesh, with the ions' part from the harmonic modes at Γ. One soft mode can dominate that part in a cell.", "known_error": "These weren't themselves checked against measurements. In 356 oxide cells both constants were a median 2% above those of a method in VASP, whose static constant erred by about 25% against measured oxides. That one was 1.6 to 1.8 times too high for five of nine films with much La or Zr, and only 0.4 to 0.6 of the four highest measured constants, those of Nb₂O₅, SrTa₂O₆, LaLuO₃ and a bismuth borate.", "electronic_dielectric_constant": 3.94, "static_dielectric_constant": 8.49, "mean_born_charges_e": {"N": -2.4, "O": -1.98, "Si": 3.29}}, "run_times": ["r²SCAN+rVV10 relaxation, perturbation theory with a field and Allen–Feldman sums in our DFT code (101 atoms): 324 s on 16 vCPUs (AMD EPYC)."]}